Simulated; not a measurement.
{"formula": "Y3Pd4Ga2", "space_group": "C2/m", "property": "electric field gradients and quadrupole couplings", "method": {"name": "r²SCAN", "program": "our DFT code", "known_error": "In our tests on 74 crystals, 83 quadrupole couplings of various elements lay typically 10% from the measured ones, and within 25% four times in five, though small ones can be far off."}, "notes": ["The gradients are for atoms at rest. Vzz is the tensor's principal value of largest size. A coupling is the size of eQVzz/h, for the isotope's tabulated quadrupole moment Q (Stone, IAEA, INDC(NDS)-0833, 2021). A site's number counts its element's sites in the structure's order."], "caution": "Some of these results are doubtful; see the notes after them.", "structure": {"cell": {"a": 10.512, "b": 4.353, "c": 8.602, "beta": 114.32}, "sites": [["Y", "2a", 0, 0, 0], ["Y", "4i", 0.3604, 0, 0.3075], ["Pd", "4i", 0.0885, 0, 0.4131], ["Pd", "4i", 0.2808, 0, 0.9272], ["Ga", "4i", 0.3422, 0, 0.6738]], "relaxed_in": "r²SCAN", "starting_structure": "a calculated one from the Alexandria database"}, "values": {"sites": {"Y1": {"Vzz_1e21_V_per_m2": -3.43, "asymmetry": 0.28}, "Y2": {"Vzz_1e21_V_per_m2": 2.39, "asymmetry": 0.48}, "Pd1": {"Vzz_1e21_V_per_m2": 8.18, "asymmetry": 0.08, "isotope": "105Pd", "quadrupole_coupling_size_MHz": 131, "highest_NQR_line_MHz": 39.1}, "Pd2": {"Vzz_1e21_V_per_m2": 11.6, "asymmetry": 0.67, "isotope": "105Pd", "quadrupole_coupling_size_MHz": 186, "highest_NQR_line_MHz": 51.9}, "Ga": {"Vzz_1e21_V_per_m2": 8.14, "asymmetry": 0.29, "Vzz_axis": "towards a neighbouring Pd", "isotope": "69Ga", "quadrupole_coupling_size_MHz": 33.7, "highest_NQR_line_MHz": 17.1}}}, "ground_state": {"method": "r²SCAN", "program": "our DFT code", "energy_above_hull_meV_per_atom": 43, "magnetic_order": "none"}, "notes_on_the_results": {"notes": ["By Löwdin's projections, Ga's p orbital along the axis of Vzz holds 0.74 electrons, and the two across it 0.86 each on average. These counts move charge from anions to cations, so they compare only between sites with like neighbours, and to about 0.03 electron. In our tests an imbalance of under 0.2 electron followed the gradient poorly.", "The gradient at Pd1 and Pd2 is what is left of large parts that cancel. In our repeats of gradients over 0.3 × 10²¹ V/m² that passed our other checks, our DFT code's and VASP's sizes differed by over a quarter at 3 of 36 sites of Pd and 12 of 55 of Pt.", "At Y1, Y2, Pd1 and Pd2, a coarser mesh of k-points may change the gradient by up to a quarter, or by 0.04 × 10²¹ V/m² where it is small."]}, "run_times": {"this_property": ["Our DFT code, r²SCAN single point with electric field gradients, 2 runs (9 atoms): 20 s (1,080 k-points) and 37 s (2,304 k-points) on 16 vCPUs (AMD EPYC).", "Our DFT code, r²SCAN single point (9 atoms, 540 k-points): 18 s on 16 vCPUs (AMD EPYC).", "Together these used 20 vCPU-minutes."]}}